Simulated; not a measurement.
{"formula": "Ba4UPu3O12", "space_group": "P-1", "property": "magnetic ground state among collinear orders", "method": {"name": "r²SCAN+U (U = 1 eV on uranium and 1 eV on Pu)", "program": "dft", "known_error": "Our tests don't give its error for the magnetic order of a compound of Np or Pu, and it can choose the wrong order, or give one to a crystal that really has none."}, "notes": ["The moments are spins alone, and a site's is that within a sphere whose radius is about 0.4 of its atom's shortest bond.", "A label such as Pu1 counts that element's sites, in the structure's order.", "The values with spin–orbit coupling rest on a further run, with no atom moved and the spins started along c. All the others leave it out. A small change in an actinide's spin doesn't show that the coupling matters little.", "The moments on uranium and plutonium are the spins alone, without the orbital moment, which opposes the spin and is usually as large or larger. The real moments on uranium and plutonium, and their order, may be quite different, or they may vanish.", "In our tests on UO₂, CeO₂ and CeF₃, the gap in r²SCAN+U was about 1 to 3 eV too narrow (against the measured gaps in Chen and Kaltsoyannis, J. Phys. Chem. C 126, 11426, 2022; Lukens et al., Chemical Science, 2023; and Itoh et al., Journal of Luminescence, 2009).", "With spin–orbit coupling a gap in r²SCAN+U is usually too narrow, so it needn't be nearer the real one than the gap without.", "With a U, an order of the f orbitals can distort a crystal far more than it really does."], "caution": "Some of these results are doubtful; see the notes after them.", "structure": {"cell": {"a": 7.616, "b": 7.632, "c": 7.633, "alpha": 108.17, "beta": 110.02, "gamma": 110.16}, "sites": [["Ba", "1a", 0, 0, 0], ["Ba", "1e", 0.5, 0.5, 0], ["Ba", "1f", 0.5, 0, 0.5], ["Ba", "1g", 0, 0.5, 0.5], ["U", "1b", 0, 0, 0.5], ["Pu", "1c", 0, 0.5, 0], ["Pu", "1d", 0.5, 0, 0], ["Pu", "1h", 0.5, 0.5, 0.5], ["O", "2i", 0.0121, 0.7646, 0.2616], ["O", "2i", 0.1849, 0.4385, 0.2373], ["O", "2i", 0.1889, 0.9484, 0.7443], ["O", "2i", 0.2916, 0.2441, 0.5605], ["O", "2i", 0.3092, 0.7494, 0.0555], ["O", "2i", 0.4967, 0.7589, 0.7494]], "relaxed_in": "r²SCAN+U (U = 1 eV on uranium and 1 eV on Pu)", "starting_structure": "a calculated one from the Alexandria database"}, "values": {"magnetic_order": "ferromagnetic", "kind_of_order_is_decided_in_this_method": false, "net_moment_μB_per_formula_unit": 14.0, "magnetisation_T": 0.48, "site_moments_μB": {"U": 0.91, "Pu1": 3.62, "Pu2": 3.55, "Pu3": 4.23, "O6": -0.05, "O2": -0.08, "O5": -0.04, "O1": -0.04, "O3": -0.04, "O4": -0.04}, "with_spin_orbit": {"sizes_of_spin_moments_μB": {"U": 0.86, "Pu": {"from": 3.38, "to": 4.05}}, "net_spin_moment_μB_per_formula_unit": 13.48}, "without_it_on_the_same_k_points": {"sizes_of_spin_moments_μB": {"U": 0.91, "Pu": {"from": 3.55, "to": 4.23}}, "net_spin_moment_μB_per_formula_unit": 14.0}, "list_of_orders": [{"order": "parallel spins", "energy_meV_per_magnetic_atom": 0}, {"order": "spins opposed in none of the Pu3–U pairs at 4.36 Å, none of the Pu1–Pu2 pairs at 4.36 Å, none of the Pu2–U pairs at 4.37 Å and all of the Pu1–U pairs at 4.48 Å", "energy_meV_per_magnetic_atom": 0.9}, {"order": "Pu opposed to U (spins opposed in all of the Pu3–U pairs at 4.36 Å, none of the Pu1–Pu2 pairs at 4.36 Å, all of the Pu2–U pairs at 4.37 Å and all of the Pu1–U pairs at 4.48 Å)", "energy_meV_per_magnetic_atom": 1.0}, {"order": "spins opposed in all of the Pu3–U pairs at 4.36 Å, all of the Pu1–Pu2 pairs at 4.36 Å, all of the Pu2–U pairs at 4.37 Å and all of the Pu1–U pairs at 4.48 Å", "energy_meV_per_magnetic_atom": 30}]}, "ground_state": {"method": "r²SCAN+U", "program": "dft", "energy_above_hull_meV_per_atom": 17}, "notes_on_the_results": {"notes": ["By their coarse meshes of k-points, the list's energies can be several meV off.", "The crystal's relaxation moved far from the starting structure.", "The crystal's relaxation began in space group Im-3m with 20 atoms in the primitive cell, and didn't keep that symmetry.", "The magnetic order is undecided, since the lowest states are too close to rank with confidence. One of them has opposed spins and no net moment, and the values are for another. The pairs that O bridges at over 140° are Pu–O–Pu at 4.37 Å (154°) and 4.48 Å (177°); and Pu–O–U at 4.37 Å (155 to 156°) and 4.48 Å (176°).", "This is the lowest state found from 40 collinear starts. The list's distances and energies, per U or Pu atom, are from rougher runs with fewer k-points, on the structure relaxed from parallel spins. With the two compared states relaxed and with the full k-points, the best other state lies 0.4 meV per U or Pu atom higher. In the rougher runs, an opposed order at +2.6 meV per U or Pu atom has a gap in r²SCAN+U that is 0.10 eV wider than parallel spins'. The list leaves out further states, from +1.7 up.", "The electrons with a U may settle in several states, and this is the lowest that a search found in this cell. The orbitals with a U have less symmetry than the starting structure, and the atoms were free to follow."]}}